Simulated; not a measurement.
{"formula": "La3Pd2Au9", "space_group": "Immm", "property": "optical response and colour of a metal", "method": {"name": "r²SCAN", "program": "dft", "known_error": "In our tests on 21 metals, its reflectance near 633 nm missed the measured one by 4 percentage points in the median, but by 19 to 28 in copper, TiN and AuAl₂, and in an earlier test by 38 in VN."}, "notes": ["The spectrum is that of independent particles, without local fields or spin–orbit coupling. The free electrons' damping isn't calculated, but taken as 0.1 eV. The transitions between bands are smeared by 0.1 eV, and their lifetimes, which would smooth peaks and dips, are left out.", "A reflectance is a flat surface's at normal incidence, and the colour is that of its mirror reflection in daylight. They and ε are means over polarisations. The film is free-standing and has that mean ε, and the sunlight is AM1.5G. The sphere is far smaller than the wavelength, and a value for a range is a mean over photon energy.", "r²SCAN puts the filled d bands of Au too high, so any transitions from them begin too low, in a true metal by some tenths of an eV. r²SCAN misplaces the f levels of La, so the transitions from or to them are unreliable.", "The lowest plasmon is taken as the first energy at which ε₁ rises through zero with an ε₂ under 2, or under 5 if that zero is sharp. The strongest peak of energy loss can lie far higher. Over 8 eV ε₁ often grazes zero, so the plasmon can be many eV wide, and another zero could have counted. Its energy hasn't been tested against measurement."], "structure": {"cell": {"a": 4.607, "b": 9.97, "c": 13.026}, "sites": [["La", "2a", 0, 0, 0], ["La", "4i", 0, 0, 0.3043], ["Pd", "4h", 0, 0.1669, 0.5], ["Au", "2d", 0.5, 0, 0.5], ["Au", "8l", 0, 0.2766, 0.1234], ["Au", "8l", 0, 0.3636, 0.3389]], "relaxed_in": "r²SCAN", "starting_structure": "a calculated one from the Alexandria database"}, "values": {"unscreened_plasma_energy_of_free_electrons_eV": 3.43, "least_unscreened_plasma_energy_over_polarisations_eV": 2.71, "polarisation_of_plasmon_and_onset": "along a", "lowest_plasmon_eV": 23.24, "interband_onset_eV": null, "reflectance_percent": {"450 nm": 46, "550 nm": 48, "633 nm": 50, "650 nm": 50}, "permittivity_at_633_nm": {"ε1": -1.3, "ε2": 14}, "interband_ε2": {"0.5 eV": 84, "0.75 eV": 49, "1 eV": 37, "1.25 eV": 28, "1.5 eV": 18, "2 eV": 14, "3 eV": 12, "5 eV": 6.6}, "plasmonic_quality_−ε1/ε2_at_633_nm": 0.09, "colour_CIELAB": {"L*": 75, "a*": 1, "b*": 2, "C*": 2}, "sunlight_absorbed_by_an_opaque_piece_percent": 42, "daylight_through_a_10_nm_film_percent": 32, "width_of_hyperbolic_range_eV": 0.0, "absorption_of_a_small_sphere_in_water_um2_per_um3": {"400 to 700 nm": 19, "700 to 1350 nm": 6.2}, "mean_interband_ε2_from_800_to_2500_nm": 39}, "ground_state": {"method": "r²SCAN", "program": "dft", "energy_above_hull_meV_per_atom": 43, "magnetic_order": "none"}, "notes_on_the_results": {"notes": ["The free electrons' plasma energy is 3.43 eV (4.4 along a, 2.7 along b and 3.0 along c). The plasmon is given for light polarised along a, where the crystal conducts best. That polarisation's ε₁ first rises through zero at 8.45 eV, but with an ε₂ of 2.6 that is too damped to count as a plasmon. With such a loss a zero counts only if its width is under a fifth of its energy, and this one's width is more than that energy. The lowest zero that is sharp, or has little loss, is the plasmon at 23.24 eV.", "For light polarised along a, the ε₂ of the transitions between bands is already over 1 at 0.3 eV, the lowest energy that is looked at, so no onset is given. A clear window, in which it stays under 1 just above the plasmon, is looked for only where the plasmon lies under 5 eV.", "At 633 nm, by axis, ε is −2.3 + 13i along a, 0.50 + 15i along b and −2.1 + 14i along c. Depending on the polarisation, it reflects 51% along a, 48% along b and 51% along c, a contrast of 3 points.", "The absorption of a small sphere of it in water has no strong, clear peak between 0.5 and 5 eV, but rises to 74 μm² per μm³ by 5 eV. The sphere's plasmon needs ε₁ near −3.5 and a small ε₂.", "From 2.12 eV to 3.50 eV, ε₁ is negative for one polarisation and positive for another, and that is the widest of several such stretches. But to count as hyperbolic it has to be larger in size than ε₂ in both, and no such range is 0.05 eV wide. Within that stretch it comes nearest at 2.56 eV, where ε is −3.3 + 13i along a, −0.22 + 13i along b and 2.5 + 13i along c."]}, "run_times": {"this_property": ["r²SCAN single point with independent-particle optics (14 atoms, 288 k-points, 144-point k-mesh for the optics, 253 bands, k·p interpolation between the k-points): 2.8 min on 16 vCPUs (Intel Xeon)."]}}